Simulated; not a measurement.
{"formula": "FeInGaF6", "space_group": "C2", "property": "band gap and magnetic moments under pressure", "method": {"name": "r²SCAN+U (U = 2.5 eV on Fe), from cells of slightly less and more volume with the shape and atoms relaxed, at 0 K", "program": "dft", "known_error": "In our tests of r²SCAN on nine mostly stiff crystals without moments, the gap's dE/d ln V was on average 1.0 eV from the measured one and its dE/dP 7 meV per GPa, though a soft crystal's error per GPa can be many times that, and those tests say nothing of a magnet's slopes."}, "notes": ["The remaining notes are on the crystal's structure and ground state.", "The crystal's structure is within 0.1 Å of space group P312.", "In our tests on five chlorides and bromides, the gap in r²SCAN with a U was up to 1.5 eV too narrow. We have tested no fluoride, whose gap may be several eV too narrow.", "r²SCAN+U can choose the wrong magnetic order, or give one to a crystal that really has none.", "With a U, an order of the d orbitals can distort a crystal far more than it really does."], "caution": "Some of these results are doubtful; see the notes after them.", "structure": {"cell": {"a": 5.357, "b": 9.316, "c": 5.87, "beta": 90.08}, "sites": [["Fe", "2a", 0, 0, 0], ["In", "2b", 0, 0.6645, 0.5], ["Ga", "2a", 0, 0.3333, 0], ["F", "4c", 0.121, 0.1781, 0.8196], ["F", "4c", 0.1656, 0.47, 0.8154], ["F", "4c", 0.2027, 0.8473, 0.8228]], "relaxed_in": "r²SCAN+U (U = 2.5 eV on Fe)", "starting_structure": "a calculated one from the Alexandria database"}, "values": {"gap_slope_with_pressure_meV_per_GPa": 46.4, "gap_slope_with_log_volume_eV": -1.63, "least_direct_gap_slope_with_log_volume_eV": -1.23, "log_moment_slope_with_log_volume": 0.0, "hydrostatic_bulk_modulus_GPa": 35.0}, "ground_state": {"method": "r²SCAN+U", "program": "dft", "energy_above_hull_meV_per_atom": 37, "band_gap_eV": 3.02, "magnetic_order": "ferromagnetic", "kind_of_order_is_decided_in_this_method": false}, "notes_on_the_results": {"notes": ["With 2% less and more volume (steps of 0.02 in ln V), and the shape and atoms relaxed, in the same magnetic order, the pressure changes by +0.74 and −0.66 GPa, which is a bulk modulus of 35.0 GPa. Each 1% of volume changes a by 0.16%, b by 0.10% and c by 0.75%, and the angles too.", "The r²SCAN+U gap changes by +31 meV when squeezed and by −34 meV when stretched, so dE/d ln V is −1.63 eV and dE/dP is 46.4 meV per GPa.", "The least direct gap changes by +23 meV when squeezed and by −26 meV when stretched, so its dE/d ln V is −1.23 eV and its dE/dP is 35.1 meV per GPa.", "The integral of the spin density's size, which is 0.45 μB per atom, changes by −0.01% when squeezed and by +0.01% when stretched, so d ln m/d ln V is 0.00. The net moment doesn't change.", "Its elastic constants didn't settle whether the structure is mechanically stable, and these results are for it with its symmetry kept.", "The remaining notes are on the crystal's structure and ground state.", "The crystal's relaxation began in space group P312 with 9 atoms in the primitive cell, and didn't keep that symmetry.", "The magnetic order is undecided, since the lowest states are too close to rank with confidence.", "The gap depends on the order: in r²SCAN+U and on the same k-points, another state, with opposed spins and no net moment, has a gap that is 0.06 eV wider."]}, "run_times": {"this_property": ["r²SCAN+U relaxation in a fixed cell, 7 runs (9 atoms, 300 k-points, spin-polarised): from 15 s (1 step) to 60 s (5 steps) on 16 vCPUs (AMD EPYC), summing to 4.2 min.", "r²SCAN+U single point with band energies, 3 runs (9 atoms, 300 k-points, bands at 65 k-points, spin-polarised): 17 to 18 s each on 16 vCPUs (AMD EPYC), summing to 52 s.", "Together these used 81 vCPU-minutes."]}}